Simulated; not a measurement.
{"formula": "Y3CmV4O16", "space_group": "C222", "property": "relaxed structure and formation energy", "method": {"name": "r²SCAN", "program": "dft", "known_error": "On compounds of Pa to Cm in our tests, with or without rVV10, it missed over 50 measured formation enthalpies by 0.07 to 0.08 eV per atom and 147 volumes by 2.2% on average."}, "notes": ["DFT took every step of the relaxation. No distortion of lower symmetry was looked for, except any that an order of spins or orbitals brings, so the crystal may be unstable against one.", "The values with spin–orbit coupling rest on a further run, with no atom moved and the spins started along c. All the others leave it out. With Pa to Cm we haven't tested the coupling's effect on the formation energy against measurement, and it can differ much between functionals and between programs.", "The hull is built from a list of measured and predicted phases of these elements, in the same method. Most of those were relaxed by a learned potential and then loosely by DFT, which in a few left the potential's cell as it was.", "In our tests the cohesive energies of 22 transition metals missed by 0.4 eV per atom on average, and a compound carries its elements' errors in proportion.", "In our tests the cohesive energies of Th to Cm missed by up to 1 eV per atom.", "The density takes Cm's mass number as 247.", "A label such as Y1 counts that element's sites, in the structure's order.", "Our list of phases has no other structure of this formula, so none was compared.", "Nearly all the compounds of Cm from which the hull is built are copies of like elements' compounds, so a missing competing phase is likelier than usual.", "Curium has no stable isotope, so this crystal is radioactive.", "The gap in r²SCAN is typically 20 to 30% too narrow, by our tests.", "With spin–orbit coupling a gap in r²SCAN is usually too narrow, so it needn't be nearer the real one than the gap without.", "r²SCAN can choose the wrong magnetic order, or give one to a crystal that really has none."], "caution": "Some of these results are doubtful; see the notes after them.", "structure": {"cell": {"a": 6.316, "b": 10.136, "c": 10.149}, "sites": [["Y", "2a", 0, 0, 0], ["Y", "4k", 0.25, 0.25, 0.2475], ["Cm", "2c", 0.5, 0, 0.5], ["V", "2b", 0, 0.5, 0], ["V", "2d", 0, 0, 0.5], ["V", "4k", 0.25, 0.25, 0.755], ["O", "8l", 0.0758, 0.3401, 0.6634], ["O", "8l", 0.0762, 0.1578, 0.8453], ["O", "8l", 0.1691, 0.0931, 0.4071], ["O", "8l", 0.1728, 0.4084, 0.0917]], "relaxed_in": "r²SCAN", "before_relaxation": {"source": "a guess, made by putting other elements into another crystal's structure, with its cell estimated from like compounds, by learned potentials and a fit to DFT's volumes", "space_group": "C222", "cell": {"a": 6.348, "b": 10.189, "c": 10.188}, "sites": [["Y", "2a", 0, 0, 0], ["Y", "4k", 0.25, 0.25, 0.2481], ["Cm", "2c", 0.5, 0, 0.5], ["V", "2b", 0, 0.5, 0], ["V", "2d", 0, 0, 0.5], ["V", "4k", 0.25, 0.25, 0.7542], ["O", "8l", 0.073, 0.3401, 0.6622], ["O", "8l", 0.0749, 0.1569, 0.8451], ["O", "8l", 0.1733, 0.0927, 0.4073], ["O", "8l", 0.1749, 0.4078, 0.0921]]}}, "values": {"formation_energy_eV_per_atom": -3.261, "energy_above_hull_meV_per_atom": 2, "cohesive_energy_eV_per_atom": 6.61, "band_gap_eV": 2.54, "density_g_per_cm3": 4.98, "volume_Å3_per_atom": 13.54, "magnetic_order": "ferromagnetic", "kind_of_order_is_decided_in_this_method": false, "net_moment_μB_per_formula_unit": 7.0, "formation_energy_with_spin_orbit_eV_per_atom": -3.258, "band_gap_with_spin_orbit_eV": 1.87, "dimensions_of_bonding": 3, "is_polar": false, "nearest_neighbours_Å": {"V–O": 1.71, "Y–O": 2.29, "Cm–O": 2.37}, "neighbours": {"Y1 and Y2": "8 O at 2.29 to 2.45 Å", "Cm": "8 O (4 at 2.37 and 4 at 2.48 Å)", "V1, V2 and V3": "4 O at 1.71 Å [VO₄ tetrahedron, angles 100 to 115°]", "O1 and O3": "1 V at 1.71 Å, 1 Cm at 2.37 to 2.48 Å and 1 Y at 2.33 to 2.43 Å", "O2 and O4": "1 V at 1.71 Å and 2 Y at 2.29 to 2.45 Å"}, "shortest_distances_of_other_pairs_Å": {"Y–V": 3.16, "Cm–V": 3.16, "V–V": 3.89, "Y–Y": 3.9, "Y–Cm": 3.93}, "lowest_mixture_of_other_formulas": [{"formula": "YVO4", "space_group": "I4_1/amd", "share_of_atoms": 0.75, "formation_energy_eV_per_atom": -3.294, "structure_is_from": "the Materials Project"}, {"formula": "CmVO4", "space_group": "I4_1/amd", "share_of_atoms": 0.25, "formation_energy_eV_per_atom": -3.172, "structure_is_by_analogy": true}], "energy_above_that_mixture_meV_per_atom": 2}, "notes_on_the_results": {"notes": ["Another state ties with parallel spins, which are shown by convention.", "The lowest orders that were compared lie within 1 meV per magnetic atom of each other, so in this method the crystal would order only below about 10 K, if at all, unless other pairs of spins couple more strongly.", "Through its 8 O, Y1 shares edges with 4 Y and 2 V, and corners with 4 V. Through its 8 O, Y2 shares edges with 2 Y, 2 Cm and 2 V, and corners with 4 V. Through its 8 O, Cm shares edges with 4 Y and 2 V, and corners with 4 V. Through its 4 O, V1 shares edges with 2 Y, and corners with 4 Y. Through its 4 O, V2 shares edges with 2 Cm, and corners with 4 Y. Through its 4 O, V3 shares edges with 2 Y, and corners with 2 Y and 2 Cm.", "The formation energy is relative to hcp Y (ferromagnetic in r²SCAN, unlike the real metal; the moments lower that metal by about 40 meV per Y atom), antiferromagnetic distorted double hcp Cm, bcc V and O₂ molecules.", "The relaxed crystal is itself among the listed phases, one built by analogy with a form of GdY₃V₄O₁₆.", "The magnetic order is undecided, since the lowest states are too close to rank with confidence.", "The gap depends on the order: in r²SCAN and on the same k-points, another state, with opposed spins and no net moment, has a gap that is 0.09 eV wider.", "Whether the band gap is direct is left open, since the calculated cell is nearly 2 copies of a smaller one, whose bands it folds together."]}, "run_times": {"relaxation_and_ground_state": ["r²SCAN single point, 5 runs (spin-polarised): from 64 s (24 atoms, 16 k-points, light settings) to 2.8 min (48 atoms, 8 k-points, light settings) on 4 vCPUs (Intel Xeon), summing to 8.9 min.", "r²SCAN single point, 7 runs (spin-polarised): from 31 s (48 atoms, 12 k-points, light settings) to 2.4 min (48 atoms, 72 k-points) on 16 vCPUs, summing to 9.6 min.", "r²SCAN relaxation (24 atoms, 32 k-points, spin-polarised, 6 steps): 2.1 min on 16 vCPUs (Intel Xeon).", "r²SCAN single point with band energies, 3 runs (24 atoms, spin-polarised): from 49 s (16 k-points, bands at 12 k-points) to 2.9 min (144 k-points, bands at 56 k-points) on 16 vCPUs (Intel Xeon), summing to 6.0 min.", "r²SCAN+SOC single point with band energies, 2 runs (24 atoms, 16 k-points): 3.6 min (bands at 12 k-points) and 15 min (with a search for the band edges over many further k-points) on 16 vCPUs (Intel Xeon).", "Together these used 10 vCPU-hours."]}}